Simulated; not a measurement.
{"formula": "BaZn(SeO3)2", "space_group": "P2_1/c", "property": "refractive index and optical absorption", "method": {"name": "r²SCAN by independent particles, moved to HSE06's gap, without excitons, local fields, phonons or spin–orbit coupling", "program": "dft", "known_error": "In our tests on 54 crystals with direct gaps over 1.2 eV, it missed the refractive index measured below the gap by 3% on average, while Abbe numbers were about a quarter too high, and absorption near the edge was often only half the measured."}, "notes": ["Coordinates of k are in the reciprocal axes of the conventional cell.", "The remaining notes are on the crystal's structure and ground state.", "A crystal with this formula and space group has been made, but this one began from another, predicted structure, and needn't have the same arrangement of atoms.", "The gap in r²SCAN is typically 20 to 30% too narrow, by our tests."], "structure": {"cell": {"a": 5.812, "b": 13.123, "c": 8.604, "beta": 92.92}, "sites": [["Ba", "4e", 0.21, 0.2003, 0.2045], ["Zn", "4e", 0.352, 0.6392, 0.5803], ["Se", "4e", 0.2483, 0.6324, 0.9489], ["Se", "4e", 0.2588, 0.0063, 0.7857], ["O", "4e", 0.009, 0.6754, 0.0288], ["O", "4e", 0.1556, 0.5785, 0.4168], ["O", "4e", 0.184, 0.6722, 0.7619], ["O", "4e", 0.3087, 0.1182, 0.8865], ["O", "4e", 0.4544, 0.7209, 1.0061], ["O", "4e", 0.4662, 0.0295, 0.2266]], "relaxed_in": "r²SCAN", "starting_structure": "a calculated one from the Alexandria database"}, "values": {"refractive_index_at_long_wavelengths": 1.8, "electronic_permittivity": 3.24, "refractive_index_at_589_nm": 1.83, "refractive_index_at_589_nm_by_polarisation": {"at 33° from c": 1.81, "along b": 1.82, "at 30° from a": 1.87}, "birefringence_at_long_wavelengths": 0.059, "birefringence_at_589_nm": 0.062, "abbe_number": 39, "onset_of_direct_absorption_at_1_per_μm_eV": 5.8, "onset_above_band_gap_eV": 0.07, "onset_of_direct_absorption_at_10_per_μm_eV": 5.87, "direct_absorption_at_589_nm_per_μm": 0, "efficiency_of_an_ideal_solar_cell_0.5_μm_thick_by_direct_absorption_percent": 0.0}, "ground_state": {"method": "r²SCAN", "program": "dft", "energy_above_hull_meV_per_atom": 9, "magnetic_order": "none"}, "notes_on_the_results": {"notes": ["Every transition is moved up by 1.00 eV, which makes the least direct gap 5.76 eV, as in HSE06. The band gap in HSE06 is 5.73 eV, and without phonons nothing is absorbed between the two.", "The transition across r²SCAN's least direct gap, at a point near k = (0.46, 0, 0.16), is weak: its Kane energy 2|p|²/m is 0.04 eV, as a mean over polarisations. The first transition at that point whose mean Kane energy is 1 eV or more lies 0.38 eV higher.", "The polarisations' onsets lie close together: their spread, from where one reaches 1 per μm to where all do, is 0.06 eV.", "Up to 13 eV, the mean ε₂, smoothed by 0.1 eV, has peaks of 3.2 at 7.5 eV and 3.3 at 9.7 eV.", "The onsets share the error of HSE06's gap. In our tests on crystals other than halides to which it gave 4 to 6 eV, HSE06 missed 14 measured band gaps by 0.4 eV on average, nearly always too narrow, and 28 edges of absorption by as much, either way.", "The remaining notes are on the crystal's structure and ground state.", "The crystal lies 9 meV per atom above another structure of this formula, one from the Materials Project in space group P2_1/c too but with its atoms arranged differently."]}, "run_times": {"this_property": ["HSE06 single point with band energies (40 atoms, 12 k-points, bands at 9 k-points): 1.9 min on 32 vCPUs (Intel Xeon).", "r²SCAN single point with independent-particle optics (40 atoms, 36 k-points, 18-point k-mesh for the optics, 333 bands, k·p interpolation between the k-points): 63 s on 16 vCPUs (AMD EPYC).", "r²SCAN single point with independent-particle optics (40 atoms, 36 k-points, 1 k-point for the optics, 101 empty bands): 36 s on 16 vCPUs (AMD EPYC).", "Together these used 86 vCPU-minutes."]}}